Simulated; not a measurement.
{"formula": "Zn2SiTe4", "space_group": "I-42m", "property": "dielectric response", "method": {"name": "r²SCAN perturbation theory for the field, and r²SCAN+rVV10 finite displacements for the vibrations, at 0 K", "program": "dft", "known_error": "In our tests against measurements, in r²SCAN, electronic permittivities of main-group and closed-shell compounds were typically 4% too high (65 crystals), and static ones under 20 were 4% off (85, mostly measured at room temperature)."}, "notes": ["The indices and the reflectance, at normal incidence, hold well below the gap and above the vibrations, and the polarisability is by Clausius and Mossotti's relation. A single permittivity is a mean over directions, and the single index and the reflectance follow from the mean electronic permittivity. The principal indices are listed lowest first, and the birefringence is their spread.", "Tensors have x along a and y in the plane of a and b, and a Born tensor is that of the atom at its site's listed position, with a row for each direction of the field.", "The listed frequencies are harmonic, at Γ and transverse, with each degenerate set given once. Stability away from Γ wasn't calculated.", "The static permittivity is for a cell that keeps its shape, so it leaves out any part from a piezoelectric strain.", "The values leave out spin–orbit coupling.", "The remaining notes are on the crystal's structure and ground state.", "The gap in r²SCAN+rVV10 is typically 20 to 30% too narrow, by our tests.", "With spin–orbit coupling a gap in r²SCAN+rVV10 is usually too narrow, so it needn't be nearer the real one than the gap without."], "values": {"static_permittivity": 10.4, "electronic_permittivity": 8.23, "ionic_permittivity": 2.21, "refractive_index": 2.87, "principal_refractive_indices": [2.854, 2.854, 2.897], "birefringence": 0.044, "reflectance_below_the_gap": 0.233, "electronic_polarisability_Å3_per_formula_unit": 35.2, "static_permittivity_tensor": [[10.4, 0, 0], [0, 10.4, 0], [0, 0, 10.4]], "electronic_permittivity_tensor": [[8.14, 0, 0], [0, 8.14, 0], [0, 0, 8.39]], "born_charges_e": [{"site": "Zn", "mean": 2.02, "tensor": [[2.08, -0.44, 0], [0.44, 2.08, 0], [0, 0, 1.9]]}, {"site": "Si", "mean": 2.38, "tensor": [[2.29, 0, 0], [0, 2.29, 0], [0, 0, 2.56]]}, {"site": "Te", "mean": -1.6, "tensor": [[-1.61, 0.24, -0.34], [0.24, -1.61, -0.34], [-0.42, -0.42, -1.59]]}], "infrared_active_frequencies_cm-1": [60, 82, 110, 168, 179, 180, 319, 356], "permittivity_that_each_adds": [0.31, 0.08, 0.03, 0.03, 0.46, 0.84, 0.19, 0.28], "other_optical_frequencies_cm-1": [75, 107, 130, 152, 188], "highest_polar_longitudinal_frequency_cm-1": 366}, "structure": {"cell": {"a": 6.09, "c": 11.241}, "sites": [["Zn", "4d", 0, 0.5, 0.25], ["Si", "2a", 0, 0, 0], ["Te", "8i", 0.2474, 0.2474, 0.3856]], "relaxed_in": "r²SCAN+rVV10", "starting_structure": "a calculated one, made by putting other elements into a structure from the Materials Project or the Crystallography Open Database and relaxing it with the learned potential PET-OMat"}, "ground_state": {"method": "r²SCAN+rVV10", "program": "dft", "energy_above_hull_meV_per_atom": 13, "magnetic_order": "none"}, "notes_on_the_results": {"notes": ["Of the 2.21 that the ions add to the mean permittivity, 0.84 comes from the vibration at 180 cm⁻¹ (kinetic energy 57% Zn and 43% Te), 0.46 from that at 179 cm⁻¹ (79% Zn and 21% Te) and 0.31 from that at 60 cm⁻¹ (77% Te and 22% Zn). The polar vibrations' mean frequency, weighted by what each adds and taken over inverse squares, is 124 cm⁻¹.", "The lowest optical vibration's kinetic energy is 77% Te and 22% Zn, and the highest one's 89% Si and 10% Te."]}, "run_times": {"this_property": ["r²SCAN+rVV10 finite-difference Γ-point phonons with their ground state (7 atoms, 75 k-points): 2.4 min on 4 vCPUs (Intel Xeon Platinum 8175M).", "r²SCAN DFPT permittivity and Born charges with their ground state (7 atoms, 75 k-points, further k-points of its own for the field's response): 59 s on 4 vCPUs (Intel Xeon 6975P-C).", "Together these used 13 vCPU-minutes."]}}